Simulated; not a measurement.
{"material": "Hf0.5Zr0.5O2 with Ca on 3.12% of the cation sites, compensating vacancies on 1.56% of the O sites and uncompensated vacancies on 1.56% of the O sites, stress-free", "wanted": "its permittivity, stiffness and piezoelectric constants", "series": ["Hf0.5Zr0.5O2 with 1 Ca on cation sites, 1 anion vacancy and n uncompensated anion vacancies, in a cell of 32 formula units, stress-free: the number n changes", "Hf0.5Zr0.5O2 with 1 X on cation sites, 1 anion vacancy and 1 uncompensated anion vacancy, in a cell of 32 formula units, stress-free: the element X changes", "Fluorite oxides with 1 Ca on cation sites, 1 anion vacancy and 1 uncompensated anion vacancy, in a cell of 32 formula units, stress-free: the host changes"], "method": "Plane-wave PAW DFT in our DFT code, at 0 K, in a neutral periodic cell of 32 formula units, Zr16Hf15CaO62, with a smooth cutoff centred at 570 eV (510 in HSE06). Structures were searched with the learned potential PET-MAD, and relaxed on the forces of r²SCAN+rVV10. The cations are in one fixed quasi-random arrangement. Vacancies and guest anions are on the lowest sites that a search of each stress-free phase found. The search for the tetragonal phase leans against forms in which Hf and Zr lose their eighth bond, so such a form can lie lower. The cell's edges are relaxed and its angles held, but for the monoclinic one. Values in r²SCAN, PBEsol, LDA and HSE06 are each relaxed again in that functional, on its own lattice. Gaps are between the last filled and the first empty level on four k-points that include Γ, after a search for lower electronic states. Optical permittivities and Born charges are by perturbation theory, on k-points that our DFT code refines. The ions' harmonic response, the stiffness and the Berry phases are by finite differences on the k-point (¼, ¼, ¼), and in HSE06 on those four points.", "definitions": "Permittivities are relative and at fixed strain, stiffnesses are at fixed field, and piezoelectric constants are the proper ones. All are those of one domain, with no part from moving walls, hopping defects or a change of phase. Axes 1, 2 and 3 are x, y and z, which lie along or near each cell's a, b and c. In the polar phase a is the long axis, and c points along the polarisation as counted from the fluorite structure. The tetragonal phase has a cell like the fluorite's, and its fourfold axis is that of its largest shift, which is usually a. d33f is along c, with the plane across it clamped. A mean is a third of the trace. The effective polar frequency is that at which one vibration with all the Born charges' strength would give the ions' part of the permittivity. The shifts are means along axis 3, for a field or a strain along it, and linearity is tested only there. Coordinations are Hoppe's effective ones.", "known_errors": ["Mean errors of r²SCAN+rVV10 against measurements at room temperature, with marks that were set beforehand: monoclinic and polar fluorites' static permittivity, 17% on 4 values (mark 25%); bulk yttria-stabilised zirconia's static permittivity, 21% on 4 values (mark 20%) and 44% on 1 change with doping, which misses; doped tetragonal and cubic films' static permittivity, 41% on 6 values (mark 25%), which misses; yttria-stabilised zirconia's optical permittivity, 9% on 1 value (mark 10%).", "For HfO2 and its alloys alone, the sizes were off by these amounts: static permittivity −31 to +145% (8 values).", "For ZrO2 and its alloys alone, the sizes were off by these amounts: static permittivity −11 to +27% (6 values); optical permittivity +9% (1 value).", "Laboratories differ by up to about half on these permittivities. Stiffnesses, piezoelectric constants, strained films and uncompensated vacancies weren't checked against measurements.", "Against denser k-meshes, in one or two doped cells, the semilocal permittivities, stiffnesses and e33 moved by 0.2% at most, and the shears' e by under 2%, but the one k-point splits tetragonal HfO2's two equal principal values by up to 6%.", "In 16 polar cells VASP, along our DFT code's patterns of shifts, differed on average by 2.9% in the ions' part of ε33, 3.7% in e33 and 0.6% in C33.", "In 3 doped hafnias, the standard deviation between two or three quasi-random arrangements was 0 to 2% in the monoclinic phase's mean static permittivity, 1 to 5% in the polar one's, 18 to 39% in the tetragonal one's and 7 to 43% in e33.", "In 5 doped zirconias, the standard deviation between two or three quasi-random arrangements was 0 to 1% in the monoclinic phase's mean static permittivity, 1 to 10% in the polar one's, 2 to 7% in the tetragonal one's and 3 to 32% in e33."], "doubts": ["Some of these results are doubtful; see the notes after them."], "phases": {"polar orthorhombic (Pca2₁)": {"mean_static_permittivity": {"r²SCAN+rVV10": 23.6, "r²SCAN": 24.4, "PBEsol": 25.1, "LDA": 23.6, "HSE06": 23.5}, "static_permittivity_11_22_33": {"r²SCAN+rVV10": [20.7, 25.0, 25.1], "r²SCAN": [21.4, 26.0, 25.9], "PBEsol": [22.2, 27.0, 26.0], "LDA": [20.7, 25.3, 24.9], "HSE06": [20.7, 24.8, 25.1]}, "mean_optical_permittivity": {"r²SCAN+rVV10": 5.02, "r²SCAN": 5.0, "PBEsol": 5.48, "LDA": 5.49, "HSE06": 4.66}, "e33_C_per_m2": {"r²SCAN+rVV10": -1.12, "r²SCAN": -0.95, "PBEsol": -1.05, "LDA": -1.26, "HSE06": -0.86}, "e31_C_per_m2": {"r²SCAN+rVV10": -1.04, "r²SCAN": -1.21, "PBEsol": -0.94, "LDA": -0.7, "HSE06": -1.16}, "e32_C_per_m2": {"r²SCAN+rVV10": -1.28, "r²SCAN": -1.24, "PBEsol": -1.19, "LDA": -1.2, "HSE06": -1.14}, "e15_C_per_m2": {"r²SCAN+rVV10": -0.04, "r²SCAN": -0.06, "PBEsol": -0.01, "LDA": 0.03, "HSE06": -0.03}, "e24_C_per_m2": {"r²SCAN+rVV10": 0.78, "r²SCAN": 0.79, "PBEsol": 0.84, "LDA": 0.83, "HSE06": 0.73}, "d33_pm_per_V": {"r²SCAN+rVV10": -1.8, "r²SCAN": -1.2, "PBEsol": -1.8, "LDA": -2.6, "HSE06": -1.0}, "d31_pm_per_V": {"r²SCAN+rVV10": -1.4, "r²SCAN": -2.4, "PBEsol": -1.3, "LDA": 0.0, "HSE06": -2.5}, "d32_pm_per_V": {"r²SCAN+rVV10": -2.2, "r²SCAN": -2.0, "PBEsol": -2.1, "LDA": -2.2, "HSE06": -1.7}, "d15_pm_per_V": {"r²SCAN+rVV10": -0.4, "r²SCAN": -0.7, "PBEsol": -0.1, "LDA": 0.3, "HSE06": -0.3}, "d24_pm_per_V": {"r²SCAN+rVV10": 9.3, "r²SCAN": 9.8, "PBEsol": 10.8, "LDA": 10.1, "HSE06": 8.9}, "d33f_pm_per_V": {"r²SCAN+rVV10": -2.97, "r²SCAN": -2.52, "PBEsol": -2.91, "LDA": -3.33, "HSE06": -2.21}, "C11_C22_C33_GPa": {"r²SCAN+rVV10": [370, 394, 387], "r²SCAN": [349, 392, 387], "PBEsol": [356, 377, 370], "LDA": [393, 397, 386], "HSE06": [343, 401, 395]}, "C23_C13_C12_GPa": {"r²SCAN+rVV10": [133, 118, 149], "r²SCAN": [131, 109, 139], "PBEsol": [130, 116, 145], "LDA": [140, 134, 164], "HSE06": [131, 104, 136]}, "C44_C55_C66_GPa": {"r²SCAN+rVV10": [84, 83, 119], "r²SCAN": [82, 77, 115], "PBEsol": [78, 78, 113], "LDA": [83, 86, 121], "HSE06": [84, 76, 115]}, "Hill_bulk_and_shear_moduli_GPa": {"r²SCAN+rVV10": [216, 105], "r²SCAN": [209, 102], "PBEsol": [209, 99], "LDA": [228, 105], "HSE06": [208, 104]}, "gap_eV": {"r²SCAN+rVV10": 1.63, "r²SCAN": 1.67, "PBEsol": 1.34, "LDA": 1.26, "HSE06": 2.33}, "lattice_constants_A": {"r²SCAN+rVV10": [5.235, 5.049, 5.082], "r²SCAN": [5.25, 5.06, 5.096], "PBEsol": [5.225, 5.043, 5.075], "LDA": [5.179, 5.005, 5.033], "HSE06": [5.241, 5.054, 5.09]}, "what_explains_them_in_r²SCAN+rVV10": {"volume_per_cation_site_A3": 33.58, "density_g_per_cm3": 7.988, "by_element": {"Ca": {"coordination": 6.1, "bond_A": 2.305, "bader_charge_e": 1.58, "mean_born_charge_e": 2.53, "shift_against_O_pm_per_MV_per_cm": 0.85, "shift_against_O_pm_per_percent_of_strain": -1.2}, "Hf": {"coordination": 6.7, "bond_A": 2.127, "bader_charge_e": 2.73, "mean_born_charge_e": 5.26, "shift_against_O_pm_per_MV_per_cm": 0.81, "shift_against_O_pm_per_percent_of_strain": -0.92}, "Zr": {"coordination": 6.4, "bond_A": 2.143, "bader_charge_e": 2.61, "mean_born_charge_e": 5.17, "shift_against_O_pm_per_MV_per_cm": 0.88, "shift_against_O_pm_per_percent_of_strain": -0.87}, "O": {"coordination": 3.4, "bond_A": 2.137, "bader_charge_e": -1.36, "mean_born_charge_e": -2.65}}, "largest_shear_stress_that_the_held_shape_leaves_GPa": 0.5, "anions'_mean_polar_shift_A": 0.268, "vacancies'_and_guest_anions'_sites": [{"what": "anion vacancy", "bonded_sites": ["Zr", "Zr", "Zr", "Zr"], "nearest_dopant_A": 4.0, "nearest_vacancy_A": 2.8}, {"what": "anion vacancy", "bonded_sites": ["Ca", "Hf", "Zr"], "nearest_dopant_A": 2.0, "nearest_vacancy_A": 2.8}], "effective_polar_frequency_per_cm": 301, "ions'_part_of_the_permittivity_33": {"linear": 20.2, "between fields of ±1 MV/cm": 20.2}, "with_the_ions_clamped": {"e33_C_per_m2": 0.6, "C33_GPa": 430}, "ions'_part_of_e33_C_per_m2": {"linear": -1.72, "between strains of ±0.5%": -1.72}}}, "tetragonal (P4₂/nmc)": {"mean_static_permittivity": {"r²SCAN+rVV10": 56.1, "r²SCAN": 74.2, "PBEsol": 62.8, "LDA": 45.4, "HSE06": 76.0}, "static_permittivity's_principal_values": {"r²SCAN+rVV10": [19.9, 61.0, 87.5], "r²SCAN": [20.0, 72.0, 130.7], "PBEsol": [21.4, 64.0, 103.0], "LDA": [21.3, 51.3, 63.6], "HSE06": [20.6, 71.0, 136.5]}, "mean_optical_permittivity": {"r²SCAN+rVV10": 5.08, "r²SCAN": 5.04, "PBEsol": 5.57, "LDA": 5.62, "HSE06": 4.7}, "Hill_bulk_and_shear_moduli_GPa": {"r²SCAN+rVV10": [187, 65]}, "gap_eV": {"r²SCAN+rVV10": 1.56, "r²SCAN": 1.56, "PBEsol": 1.23, "LDA": 1.16, "HSE06": 2.26}, "lattice_constants_A": {"r²SCAN+rVV10": [5.172, 5.072, 5.076], "r²SCAN": [5.197, 5.084, 5.088], "PBEsol": [5.158, 5.064, 5.069], "LDA": [5.094, 5.022, 5.027], "HSE06": [5.18, 5.076, 5.079]}, "share_of_Hf_and_Zr_with_eight_bonds_of_those_that_vacancies_allow": {"r²SCAN+rVV10": 1.0, "r²SCAN": 0.9, "PBEsol": 1.0, "LDA": 1.0, "HSE06": 1.0}, "what_explains_them_in_r²SCAN+rVV10": {"volume_per_cation_site_A3": 33.28, "density_g_per_cm3": 8.059, "by_element": {"Ca": {"coordination": 6.7, "bond_A": 2.324, "bader_charge_e": 1.58, "mean_born_charge_e": 2.53, "shift_against_O_pm_per_MV_per_cm": 2.92}, "Hf": {"coordination": 6.5, "bond_A": 2.13, "bader_charge_e": 2.73, "mean_born_charge_e": 5.31, "shift_against_O_pm_per_MV_per_cm": 2.68}, "Zr": {"coordination": 6.6, "bond_A": 2.157, "bader_charge_e": 2.62, "mean_born_charge_e": 5.26, "shift_against_O_pm_per_MV_per_cm": 2.7}, "O": {"coordination": 3.4, "bond_A": 2.147, "bader_charge_e": -1.36, "mean_born_charge_e": -2.68}}, "largest_shear_stress_that_the_held_shape_leaves_GPa": 0.4, "anions'_mean_tetragonal_shift_along_a_b_c_A": [0.25, 0.01, 0.03], "vacancies'_and_guest_anions'_sites": [{"what": "anion vacancy", "bonded_sites": ["Zr", "Zr", "Zr", "Zr"], "nearest_dopant_A": 4.1, "nearest_vacancy_A": 3.3}, {"what": "anion vacancy", "bonded_sites": ["Ca", "Hf", "Hf", "Zr"], "nearest_dopant_A": 2.1, "nearest_vacancy_A": 3.3}], "effective_polar_frequency_per_cm": 183, "ions'_part_of_the_permittivity_33": {"linear": 63.7, "between fields of ±1 MV/cm": 65.5}}}, "monoclinic (P2₁/c)": {"mean_static_permittivity": {"r²SCAN+rVV10": 18.4, "r²SCAN": 18.8, "PBEsol": 19.4, "LDA": 18.5, "HSE06": 18.1}, "static_permittivity's_principal_values": {"r²SCAN+rVV10": [15.3, 19.3, 20.7], "r²SCAN": [15.8, 19.7, 21.0], "PBEsol": [16.2, 20.2, 21.8], "LDA": [15.3, 19.3, 20.8], "HSE06": [15.4, 18.7, 20.0]}, "mean_optical_permittivity": {"r²SCAN+rVV10": 4.87, "r²SCAN": 4.83, "PBEsol": 5.28, "LDA": 5.31, "HSE06": 4.49}, "Hill_bulk_and_shear_moduli_GPa": {"r²SCAN+rVV10": [176, 91]}, "gap_eV": {"r²SCAN+rVV10": 1.86, "r²SCAN": 1.9, "PBEsol": 1.59, "LDA": 1.53, "HSE06": 2.54}, "lattice_constants_A": {"r²SCAN+rVV10": [5.286, 5.119, 5.207], "r²SCAN": [5.32, 5.143, 5.203], "PBEsol": [5.291, 5.121, 5.194], "LDA": [5.236, 5.075, 5.161], "HSE06": [5.318, 5.147, 5.187]}, "what_explains_them_in_r²SCAN+rVV10": {"angles_deg": [90.0, 90.0, 99.1], "volume_per_cation_site_A3": 34.78, "density_g_per_cm3": 7.713, "by_element": {"Ca": {"coordination": 5.9, "bond_A": 2.272, "bader_charge_e": 1.57, "mean_born_charge_e": 2.65, "shift_against_O_pm_per_MV_per_cm": 0.51}, "Hf": {"coordination": 6.5, "bond_A": 2.121, "bader_charge_e": 2.7, "mean_born_charge_e": 5.17, "shift_against_O_pm_per_MV_per_cm": 0.53}, "Zr": {"coordination": 6.5, "bond_A": 2.138, "bader_charge_e": 2.62, "mean_born_charge_e": 5.1, "shift_against_O_pm_per_MV_per_cm": 0.53}, "O": {"coordination": 3.4, "bond_A": 2.133, "bader_charge_e": -1.35, "mean_born_charge_e": -2.61}}, "largest_shear_stress_that_the_held_shape_leaves_GPa": 0.2, "vacancies'_and_guest_anions'_sites": [{"what": "anion vacancy", "bonded_sites": ["Hf", "Hf", "Zr", "Zr"], "nearest_dopant_A": 6.0, "nearest_vacancy_A": 4.3}, {"what": "anion vacancy", "bonded_sites": ["Ca", "Hf", "Zr"], "nearest_dopant_A": 2.1, "nearest_vacancy_A": 4.3}], "effective_polar_frequency_per_cm": 347, "ions'_part_of_the_permittivity_33": {"linear": 14.4, "between fields of ±1 MV/cm": 14.4}}}}, "changes": {"from": "Hf0.5Zr0.5O2 with Ca on 3.12% of the cation sites and compensating vacancies on 1.56% of the O sites, stress-free", "the polar phase's mean static permittivity": {"r²SCAN+rVV10": 0.6, "r²SCAN": 0.6, "PBEsol": 0.8, "LDA": 0.6, "HSE06": 0.7, "methods_agree_on_the_sign": "yes"}, "the polar phase's e33, in C/m²": {"r²SCAN+rVV10": 0.26, "r²SCAN": 0.26, "PBEsol": 0.23, "LDA": 0.22, "HSE06": 0.3, "methods_agree_on_the_sign": "yes"}, "the polar phase's d33 with its plane clamped, in pm/V": {"r²SCAN+rVV10": 0.63, "r²SCAN": 0.61, "PBEsol": 0.56, "LDA": 0.52, "HSE06": 0.71, "methods_agree_on_the_sign": "yes"}, "the tetragonal phase's mean static permittivity": {"r²SCAN+rVV10": 0.1, "r²SCAN": 11.1, "PBEsol": 1.0, "LDA": 1.3, "HSE06": 16.9, "methods_agree_on_the_sign": "too close to tell"}, "the monoclinic phase's mean static permittivity": {"r²SCAN+rVV10": 0.1, "r²SCAN": 0.1, "PBEsol": 0.2, "LDA": 0.3, "HSE06": 0.1, "methods_agree_on_the_sign": "too close to tell"}}, "r²SCAN+rVV10_structure_of_the_polar_phase": {"cell_A": [[10.47, 0.0, 0.0], [0.0, 10.097, 0.0], [0.0, 0.0, 10.164]], "fractional_positions": {"Ca": "0.9920 0.9963 0.9934", "Hf": "0.9825 0.9885 0.5068; 0.0151 0.7614 0.2505; 0.9834 0.4941 0.4988; 0.0155 0.2590 0.7464; 0.7329 0.7575 0.5017; 0.7311 0.2565 0.5009; 0.5168 0.7575 0.7504; 0.5163 0.7601 0.2518; 0.4881 0.4957 0.9981; 0.4825 0.4911 0.4982; 0.5175 0.2599 0.7489; 0.2632 0.9889 0.2533; 0.2340 0.7580 0.0010; 0.2325 0.7585 0.5006; 0.2517 0.2612 0.9869", "Zr": "0.0147 0.7568 0.7533; 0.9883 0.4868 0.0018; 0.9959 0.2593 0.2548; 0.7659 0.9903 0.7498; 0.7707 0.9908 0.2560; 0.7385 0.7613 0.0026; 0.7665 0.4918 0.7519; 0.7654 0.4972 0.2473; 0.7349 0.2572 0.0013; 0.4838 0.9896 0.0013; 0.4827 0.9900 0.5025; 0.5156 0.2576 0.2516; 0.2627 0.9866 0.7544; 0.2647 0.4935 0.7445; 0.2630 0.4928 0.2465; 0.2318 0.2543 0.4929", "O": "0.8642 0.8527 0.8723; 0.8813 0.8517 0.6251; 0.8668 0.8548 0.3796; 0.8774 0.8530 0.1313; 0.9341 0.5857 0.8186; 0.8159 0.5886 0.5691; 0.9318 0.5946 0.3249; 0.8179 0.5855 0.0660; 0.8705 0.3516 0.8808; 0.8829 0.3538 0.6222; 0.8604 0.3551 0.3693; 0.9241 0.0961 0.8034; 0.8119 0.0866 0.5655; 0.9334 0.0874 0.3346; 0.8551 0.1374 0.1055; 0.6143 0.8932 0.8763; 0.6310 0.8908 0.6253; 0.6160 0.8950 0.3762; 0.6349 0.8984 0.1257; 0.6824 0.6590 0.8196; 0.5657 0.6576 0.5698; 0.6823 0.6644 0.3211; 0.5679 0.6594 0.0744; 0.6174 0.3954 0.8747; 0.6331 0.3925 0.6250; 0.6131 0.3939 0.3759; 0.6396 0.3913 0.1247; 0.6772 0.1566 0.8266; 0.5663 0.1576 0.5751; 0.6797 0.1582 0.3256; 0.5705 0.1546 0.0752; 0.3692 0.8532 0.8763; 0.3812 0.8536 0.6271; 0.3663 0.8534 0.3761; 0.3851 0.8552 0.1257; 0.4344 0.5908 0.8208; 0.3174 0.5906 0.5672; 0.4311 0.5895 0.3167; 0.3151 0.5842 0.0664; 0.3722 0.3585 0.8683; 0.3851 0.3537 0.6200; 0.3617 0.3578 0.3695; 0.3888 0.3563 0.1188; 0.4237 0.0979 0.8277; 0.3139 0.0895 0.5730; 0.4282 0.0918 0.3240; 0.3048 0.0903 0.0738; 0.1253 0.8820 0.8721; 0.1316 0.8924 0.6253; 0.1153 0.8932 0.3785; 0.1395 0.8856 0.1314; 0.1831 0.6534 0.8247; 0.0687 0.6562 0.5726; 0.1833 0.6581 0.3239; 0.0723 0.6494 0.0810; 0.1235 0.3913 0.8690; 0.1337 0.3918 0.6179; 0.1092 0.3957 0.3672; 0.1226 0.3498 0.1124; 0.1678 0.1477 0.8413; 0.0677 0.1571 0.5734; 0.1741 0.1565 0.3133"}}, "notes_on_the_results": {"doubts": ["The methods disagree widely on the tetragonal phase's mean static permittivity: from 45.4 to 76.0."]}, "run_times": ["one phase's search with PET-MAD, and its r²SCAN+rVV10 relaxations in our DFT code, 3 runs (95 atoms): 472 to 673 s each on 4 vCPUs (AMD EPYC).", "one phase's search with PET-MAD, and its r²SCAN+rVV10 relaxations in our DFT code, 3 runs (95 atoms): 590 to 1,316 s each on 8 vCPUs (AMD EPYC).", "r²SCAN+rVV10 single points in our DFT code with a vacancy on each distinct site, and relaxations with steps from PET-MAD, 3 runs (94 atoms): 1,600 to 12,253 s each on 8 vCPUs (AMD EPYC, Intel Xeon).", "r²SCAN+rVV10 relaxations and responses to fields and strains, for 3 phases, in our DFT code (94 atoms): 6,205 s on 16 vCPUs (AMD EPYC).", "the phases relaxed again in r²SCAN, in our DFT code, with steps from PET-MAD (94 atoms): 296 s on 8 vCPUs (Intel Xeon).", "r²SCAN relaxations and responses to fields and strains, for 3 phases, in our DFT code (94 atoms): 2,993 s on 16 vCPUs (Intel Xeon 6975P-C).", "the phases relaxed again in PBEsol, in our DFT code, with steps from PET-MAD (94 atoms): 244 s on 8 vCPUs (AMD EPYC).", "PBEsol relaxations and responses to fields and strains, for 3 phases, in our DFT code (94 atoms): 2,377 s on 16 vCPUs (Intel Xeon).", "the phases relaxed again in LDA, in our DFT code, with steps from PET-MAD (94 atoms): 293 s on 8 vCPUs (Intel Xeon).", "LDA relaxations and responses to fields and strains, for 3 phases, in our DFT code (94 atoms): 1,502 s on 16 vCPUs (Intel Xeon 6975P-C).", "HSE06 relaxations and responses to fields and strains, for 3 phases, in our DFT code (94 atoms): 539 s on one H100."]}